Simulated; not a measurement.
{"series": "the passivants of one O vacancy (at O224, a vacancy of O) in a stack of Si₄O₅N₂ on Si(001), by the passivant", "what_changes": "the passivant", "about": "These values are gathered from the members' own records, and the series may have further members that aren't given here. A pair of members is compared in the methods that have both. The methods disagree on it if two put it in opposite orders, each by more than any stated margin, and it's otherwise too close to tell if one is within that margin. Signs are counted likewise. A percentage is null where the mean size is within the margin. Agreement between methods doesn't show that they're right.", "quantities": [{"quantity": "the binding energy against the free atoms or radicals, in eV, with the Fermi level at mid-gap in Si", "methods_and_checks": ["Plane-wave PAW DFT, with waves that fade out about a cutoff of 510 eV and end at 561, the one k-point (¼, ¼, ¼) and 0.01 eV of Gaussian smearing. The meta-GGA r²SCAN and the screened hybrid HSE06 each relaxed all the atoms, at a fixed lattice. The learned potential PET-MAD proposed the forms. Each defect is in its lowest held charge, and a group such as OH is whole unless a note says otherwise. A layer's band edges are calculated apart, in the same functional on a k-mesh, and lined up by the potential at its inner atoms. They are the bulk material's, and lack a thin layer's confinement, though a monolayer's are those of the lone sheet. A crystal's have r²SCAN's shift from spin–orbit coupling, which nothing else has, and a glass's lie in the tails of its bands. Against 10 measured activation energies of H₂'s reaction with dangling bonds and of the H's loss, with zero-point terms, HSE06 was 0.35 eV off on average (16% of their size). That missed our marks, but beat predicting no change between like cases. The others' mean misses were: HISS 0.36 eV (17%), r²SCAN 0.39 eV (18%). At the Si and Ge of a channel, its barriers counted from H₂ in the gas were on average 0.33 eV too low (21%), and its energies to free an H atom 0.48 eV too high (18%). Some of the measured barriers count from H₂ dissolved in the oxide, which could move that first error by 0.1 eV (6%) either way. Those are all in Si, SiGe, SiC or SiO₂, and no other material's, passivant's or step's energy was checked. r²SCAN's anharmonic X–H stretches were on average 2.6% from 12 measured ones, some of them on free surfaces. That failed our check, as it did no better between like cases than predicting no change. Against 10 measured levels of dangling bonds at Si and SiC under SiO₂, HSE06 was 0.58 eV off on average (28% of the gap). That failed our check, as it did no better between like cases than predicting no change. On Si its +1/0 levels were on average 0.31 eV too low (28%), and its 0/−1 levels 0.13 eV too high (12%). On SiC those of a C adatom over a second-layer C, which may not be the measured centre, were 2.01 eV too high (62%). Against 46 measured levels of main-group defects in bulk crystals, placed in the middle of such stacks' channels, HSE06 gave a value for 43, and was 0.13 eV off on average (7% of the gap). That missed our marks, but beat predicting no change between like cases. Against 24 measured levels of transition metals placed likewise, HSE06 was 0.18 eV off on average (13% of the gap). That passed our check. Against 9 measured levels in insulators, which are less surely assigned, HSE06 gave a value for 7, and was 0.54 eV off on average (8% of the insulator's calculated gap), mostly too low. That missed our marks, but beat predicting no change between like cases. Against 36 measured valence offsets at insulators, HSE06 was 0.73 eV off on average (36% of their size), mostly too low. That missed our marks, but beat predicting no change between like cases. HSE06's isotropic hyperfine couplings were a median of 22% from 9 measured ones. That missed our marks, but beat predicting no change between like cases."], "members": [{"member": "2 F", "HSE06": 9.79, "HISS": 10.13, "r²SCAN": 10.2}, {"member": "2 H", "note": "In HSE06's charge +2 the passivant has left the vacancy's neighbours, and bonds only to N129 and N131. That charge's energies and levels are those of the open vacancy with the passivant beside it.", "HSE06": 5.11, "HISS": 5.31, "r²SCAN": 5.23}, {"member": "Cl", "note": "In HSE06's charge −1 the passivant has left the defect's own atoms, and bonds to Si147.", "HSE06": 1.87, "HISS": 2.01, "r²SCAN": 2.11}, {"member": "F", "HSE06": 4.4, "HISS": 4.6, "r²SCAN": 4.64}, {"member": "H", "note": "At mid-gap HSE06 has the charge 0 when bare, and +1 with the passivant.", "HSE06": 1.98, "HISS": 2.11, "r²SCAN": 2.03}, {"member": "H and Cl", "HSE06": 5.13, "HISS": 5.35, "r²SCAN": 5.37}, {"member": "H and F", "HSE06": 7.71, "HISS": 7.99, "r²SCAN": 7.97}, {"member": "H and OH", "HSE06": 6.72, "HISS": 6.98, "r²SCAN": 6.92}, {"member": "N", "note": "At mid-gap HSE06 has the charge 0 when bare, and −1 with the passivant. With the passivant: The starts as nitrite, in charge +5, lay too high to count or didn't keep that charge at the defect, in HSE06 too.", "HSE06": 5.25, "HISS": 5.21, "r²SCAN": 5.41}, {"member": "NH", "note": "In HSE06's charge −1 the group has come apart, as H238 has left it. In HSE06's charge −2 the group has come apart, as H238 has left it. With the passivant: In HSE06's charge −2 the defect's rebonding has left Si95 short of a bond, about 4 Å away and 3.6 Å into the Si from interface 1, Si(001) under Si₄O₅N₂. A carrier on such an atom counts as staying at the defect, but the place given and the model of the images don't follow it there. ", "HSE06": 5.6, "HISS": 5.78, "r²SCAN": 5.65}, {"member": "OH", "note": "With the passivant: In r²SCAN charge +1 lies 1.66 eV lower, by its relaxation alone, once the defect has moved to a site nearby, which isn't counted here.", "HSE06": 3.39, "HISS": 3.58, "r²SCAN": 3.58}, {"member": "S", "HSE06": 3.83, "HISS": 3.95, "r²SCAN": 3.94}], "agreement": {"margin": 0.05, "all methods": {"on_each_member's_sign": {"agree": 12, "disagree": 0}, "on_each_pair's_order": {"agree": 62, "disagree": 3, "too_close_to_tell": 1}}, "HISS against HSE06": {"on_each_member's_sign": {"agree": 12, "disagree": 0}, "on_each_pair's_order": {"agree": 63, "disagree": 2, "too_close_to_tell": 1}, "mean_difference": 0.185, "mean_absolute_difference_as_percent_of_the_mean_size": 3.8, "mean_absolute_difference_in_changes_between_members_as_percent_of_their_mean_size": 4.0}, "r²SCAN against HSE06": {"on_each_member's_sign": {"agree": 12, "disagree": 0}, "on_each_pair's_order": {"agree": 63, "disagree": 1, "too_close_to_tell": 2}, "mean_difference": 0.189, "mean_absolute_difference_as_percent_of_the_mean_size": 3.7, "mean_absolute_difference_in_changes_between_members_as_percent_of_their_mean_size": 4.4}}}, {"quantity": "the energy that passivation takes up, in eV, with atoms exchanged with their elements and the Fermi level at mid-gap in Si", "methods_and_checks": ["Plane-wave PAW DFT, with waves that fade out about a cutoff of 510 eV and end at 561, the one k-point (¼, ¼, ¼) and 0.01 eV of Gaussian smearing. The meta-GGA r²SCAN and the screened hybrid HSE06 each relaxed all the atoms, at a fixed lattice. The learned potential PET-MAD proposed the forms. Each defect is in its lowest held charge, and a group such as OH is whole unless a note says otherwise. A layer's band edges are calculated apart, in the same functional on a k-mesh, and lined up by the potential at its inner atoms. They are the bulk material's, and lack a thin layer's confinement, though a monolayer's are those of the lone sheet. A crystal's have r²SCAN's shift from spin–orbit coupling, which nothing else has, and a glass's lie in the tails of its bands. Against 10 measured activation energies of H₂'s reaction with dangling bonds and of the H's loss, with zero-point terms, HSE06 was 0.35 eV off on average (16% of their size). That missed our marks, but beat predicting no change between like cases. The others' mean misses were: HISS 0.36 eV (17%), r²SCAN 0.39 eV (18%). At the Si and Ge of a channel, its barriers counted from H₂ in the gas were on average 0.33 eV too low (21%), and its energies to free an H atom 0.48 eV too high (18%). Some of the measured barriers count from H₂ dissolved in the oxide, which could move that first error by 0.1 eV (6%) either way. Those are all in Si, SiGe, SiC or SiO₂, and no other material's, passivant's or step's energy was checked. r²SCAN's anharmonic X–H stretches were on average 2.6% from 12 measured ones, some of them on free surfaces. That failed our check, as it did no better between like cases than predicting no change. Against 10 measured levels of dangling bonds at Si and SiC under SiO₂, HSE06 was 0.58 eV off on average (28% of the gap). That failed our check, as it did no better between like cases than predicting no change. On Si its +1/0 levels were on average 0.31 eV too low (28%), and its 0/−1 levels 0.13 eV too high (12%). On SiC those of a C adatom over a second-layer C, which may not be the measured centre, were 2.01 eV too high (62%). Against 46 measured levels of main-group defects in bulk crystals, placed in the middle of such stacks' channels, HSE06 gave a value for 43, and was 0.13 eV off on average (7% of the gap). That missed our marks, but beat predicting no change between like cases. Against 24 measured levels of transition metals placed likewise, HSE06 was 0.18 eV off on average (13% of the gap). That passed our check. Against 9 measured levels in insulators, which are less surely assigned, HSE06 gave a value for 7, and was 0.54 eV off on average (8% of the insulator's calculated gap), mostly too low. That missed our marks, but beat predicting no change between like cases. Against 36 measured valence offsets at insulators, HSE06 was 0.73 eV off on average (36% of their size), mostly too low. That missed our marks, but beat predicting no change between like cases. HSE06's isotropic hyperfine couplings were a median of 22% from 9 measured ones. That missed our marks, but beat predicting no change between like cases."], "members": [{"member": "2 F", "HSE06": -8.24, "HISS": -8.83, "r²SCAN": -8.48}, {"member": "2 H", "note": "In HSE06's charge +2 the passivant has left the vacancy's neighbours, and bonds only to N129 and N131. That charge's energies and levels are those of the open vacancy with the passivant beside it.", "HSE06": -0.58, "HISS": -0.78, "r²SCAN": -0.57}, {"member": "Cl", "note": "In HSE06's charge −1 the passivant has left the defect's own atoms, and bonds to Si147.", "HSE06": -0.57, "HISS": -0.8, "r²SCAN": -0.81}, {"member": "F", "HSE06": -3.62, "HISS": -3.95, "r²SCAN": -3.79}, {"member": "H", "note": "At mid-gap HSE06 has the charge 0 when bare, and +1 with the passivant.", "HSE06": 0.28, "HISS": 0.15, "r²SCAN": 0.31}, {"member": "H and Cl", "HSE06": -1.56, "HISS": -1.88, "r²SCAN": -1.74}, {"member": "H and F", "HSE06": -4.67, "HISS": -5.08, "r²SCAN": -4.78}, {"member": "H and OH", "HSE06": -4.06, "HISS": -4.49, "r²SCAN": -4.14}, {"member": "N", "note": "At mid-gap HSE06 has the charge 0 when bare, and −1 with the passivant. With the passivant: The starts as nitrite, in charge +5, lay too high to count or didn't keep that charge at the defect, in HSE06 too.", "HSE06": -0.35, "HISS": -0.52, "r²SCAN": -0.62}, {"member": "NH", "note": "In HSE06's charge −1 the group has come apart, as H238 has left it. In HSE06's charge −2 the group has come apart, as H238 has left it. With the passivant: In HSE06's charge −2 the defect's rebonding has left Si95 short of a bond, about 4 Å away and 3.6 Å into the Si from interface 1, Si(001) under Si₄O₅N₂. A carrier on such an atom counts as staying at the defect, but the place given and the model of the images don't follow it there. ", "HSE06": -2.13, "HISS": -2.47, "r²SCAN": -2.19}, {"member": "OH", "note": "With the passivant: In r²SCAN charge +1 lies 1.66 eV lower, by its relaxation alone, once the defect has moved to a site nearby, which isn't counted here.", "HSE06": -3.0, "HISS": -3.36, "r²SCAN": -3.13}, {"member": "S", "HSE06": -0.99, "HISS": -1.26, "r²SCAN": -0.99}], "agreement": {"margin": 0.05, "all methods": {"on_each_member's_sign": {"agree": 12, "disagree": 0}, "on_each_pair's_order": {"agree": 64, "disagree": 0, "too_close_to_tell": 2}}, "HISS against HSE06": {"on_each_member's_sign": {"agree": 12, "disagree": 0}, "on_each_pair's_order": {"agree": 65, "disagree": 0, "too_close_to_tell": 1}, "mean_difference": -0.315, "mean_absolute_difference_as_percent_of_the_mean_size": 12.6, "mean_absolute_difference_in_changes_between_members_as_percent_of_their_mean_size": 5.4}, "r²SCAN against HSE06": {"on_each_member's_sign": {"agree": 12, "disagree": 0}, "on_each_pair's_order": {"agree": 64, "disagree": 0, "too_close_to_tell": 2}, "mean_difference": -0.12, "mean_absolute_difference_as_percent_of_the_mean_size": 5.1, "mean_absolute_difference_in_changes_between_members_as_percent_of_their_mean_size": 4.5}}}, {"quantity": "the level +2/+1 with the passivant, in eV over the valence edge of Si"}, {"quantity": "the level +2/0 with the passivant, in eV over the valence edge of Si"}, {"quantity": "the level +1/0 with the passivant, in eV over the valence edge of Si"}, {"quantity": "the level 0/−1 with the passivant, in eV over the valence edge of Si"}]}